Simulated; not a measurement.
{"material": "amorphous Si₂₄Se₇₆", "nominal_atomic_percent": {"Se": 76.0, "Si": 24.0}, "how_its_cells_were_made": "A learned potential (a NEP) cooled 6 melts of about 100 atoms (starting temperature 1200 K) at 0.7 K/ps, under 0.3 GPa, and another, PET-MAD, annealed them. VASP, in r²SCAN+rVV10 without spin, then relaxed each glass's atoms and volume at 0 K. The melts were cooled under a load, which was chosen to bring six trial glasses near their measured densities. So fast a quench leaves more disorder than a real glass has, and the composition may really crystallise or unmix.", "cell": "Number 5 of 6. One cell's values scatter about the glass's.", "atoms_in_the_cell": {"Se": 76, "Si": 24}, "structure": {"method": "A learned potential's quench, last relaxed in r²SCAN+rVV10 by our DFT code.", "cubic_cell_side_angstrom": 14.961, "positions_angstrom": {"Se": [[5.08, 11.29, 4.62], [8.05, 14.68, 10.4], [13.7, 4.29, 2.68], [4.84, 3.18, 14.05], [7.11, 2.63, 1.34], [9.0, 8.69, 14.05], [4.7, 4.22, 8.77], [11.15, 3.08, 6.77], [8.37, 5.29, 7.94], [11.11, 4.84, 5.1], [2.59, 9.49, 1.16], [11.26, 0.38, 8.57], [11.6, 14.52, 11.91], [6.05, 14.55, 14.0], [9.28, 1.4, 9.29], [3.38, 12.5, 3.65], [7.24, 3.76, 11.16], [4.65, 13.97, 2.17], [10.58, 5.67, 0.83], [1.46, 11.3, 6.55], [8.77, 12.03, 8.38], [0.03, 9.98, 10.32], [0.69, 1.59, 11.86], [14.11, 6.47, 14.9], [2.59, 0.02, 13.96], [11.25, 6.65, 6.57], [5.42, 7.06, 6.35], [12.9, 7.46, 11.26], [7.26, 8.57, 6.42], [8.64, 14.44, 1.6], [2.35, 2.67, 3.52], [9.96, 10.24, 7.32], [2.43, 5.31, 5.8], [4.44, 1.1, 10.93], [12.62, 3.25, 13.37], [6.51, 7.38, 10.04], [2.62, 1.49, 7.06], [2.07, 6.13, 1.99], [3.11, 11.45, 13.23], [11.62, 9.19, 1.52], [8.29, 1.68, 4.8], [13.37, 6.77, 7.54], [9.88, 8.66, 9.05], [5.65, 6.94, 14.86], [3.75, 4.4, 12.35], [13.85, 0.6, 0.37], [14.52, 2.83, 6.1], [5.4, 12.37, 6.71], [14.05, 2.17, 10.17], [11.75, 10.74, 11.84], [9.13, 1.67, 13.46], [4.57, 8.13, 13.13], [11.77, 0.98, 3.53], [13.32, 10.62, 8.72], [12.54, 7.77, 3.18], [7.62, 13.16, 6.72], [14.72, 13.12, 12.37], [10.71, 2.57, 2.15], [5.17, 5.42, 3.14], [8.04, 7.93, 2.41], [1.29, 3.34, 14.84], [13.14, 11.55, 5.42], [11.22, 4.52, 10.19], [6.1, 10.63, 0.48], [10.99, 6.24, 11.81], [14.76, 9.6, 13.81], [8.91, 12.68, 13.28], [3.16, 0.53, 1.3], [14.6, 5.77, 11.28], [0.69, 12.56, 1.06], [14.56, 14.24, 7.94], [6.23, 5.17, 5.23], [14.82, 8.04, 6.18], [0.41, 14.5, 4.55], [10.84, 14.4, 6.44], [12.13, 12.45, 0.15]], "Si": [[3.01, 4.84, 3.61], [12.68, 6.07, 1.66], [4.15, 9.89, 14.51], [13.16, 3.97, 11.27], [14.86, 12.91, 6.07], [0.31, 4.94, 1.14], [1.79, 3.13, 5.7], [9.35, 14.7, 12.27], [7.68, 0.84, 0.03], [8.0, 7.53, 8.33], [8.7, 1.55, 2.57], [6.69, 5.18, 9.45], [10.49, 1.4, 5.36], [4.48, 1.07, 13.21], [14.56, 2.17, 13.8], [1.46, 10.87, 14.72], [7.13, 8.59, 0.43], [11.18, 12.6, 13.05], [0.5, 0.79, 6.49], [14.43, 10.2, 6.77], [14.11, 13.43, 14.57], [14.01, 10.94, 12.15], [5.03, 3.31, 10.82], [9.87, 7.83, 1.02]]}}, "density": {"method": "The volume that VASP's r²SCAN+rVV10 gave after the learned potential's quench.", "known_error": "It was about 4% under the measured density in 32 chalcogenide glasses and films.", "g_per_cm3": 3.31}, "thermal_conductivity": {"method": "Calculated by the harmonic theory of Allen and Feldman, in r²SCAN+rVV10 without spin, by our plane-wave PAW DFT code. That relaxed the cell's atoms again at its volume, to 0.003 eV/Å, and found its force constants by perturbation theory, at 300 eV and Γ. They were interpolated to 4×4×4 wavevectors, with the long-ranged forces of the Born charges. A mode's diffusivity sums its couplings to the others by the heat flux, and we gave that sum's delta function a Gaussian's standard deviation of 0.44 meV, which is four spacings of the lower half of the modes. The modes have Bose–Einstein statistics, and the structure is frozen at every temperature. Anharmonicity, the long free paths of sound waves, any electrons' heat and a film's interfaces are left out.", "known_error": "It usually reads low, and it failed its check on changes. For about 35 chalcogenide glasses and films at room temperature, it gave a median of about 0.75 of the measured value, and 0.6 to 1.15 for eight in ten. Most bulk selenides read about 0.7, as did Ge₂Sb₂Te₅, the best-measured film, while one laboratory's films and two Te-rich glasses mostly read high. It followed the changes among bulk Ge–Ga–Se glasses, but among like tellurides it did worse than assuming none. Other temperatures are unchecked, and many such glasses soften or crystallise below 600 K.", "at_300_k_w_per_m_k": 0.132, "along_x_y_and_z_at_300_k_w_per_m_k": [0.136, 0.138, 0.121], "by_temperature_w_per_m_k": {"100 K": 0.11, "150 K": 0.119, "200 K": 0.125, "250 K": 0.129, "300 K": 0.132, "400 K": 0.134, "500 K": 0.136, "600 K": 0.137}}, "dielectric_response": {"method": "Perturbation theory in r²SCAN+rVV10 by our DFT code, on one shifted k-point, with the ions' part from the harmonic modes at Γ. One soft mode can dominate that part in a cell.", "known_error": "These weren't checked against measurements, and defect levels in a quenched cell's gap can inflate them. In 99 chalcogenide cells the electronic constant was a median 6% above that of a method in VASP, and the static one 9%.", "electronic_dielectric_constant": 4.65, "static_dielectric_constant": 5.74, "mean_born_charges_e": {"Se": -0.68, "Si": 2.17}}, "run_times": ["r²SCAN+rVV10 relaxation, perturbation theory with a field and Allen–Feldman sums in our DFT code (100 atoms): 1,001 s on 16 vCPUs (AMD EPYC)."]}